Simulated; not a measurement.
{"formula": "KAgYBr5", "space_group": "C2/c", "property": "spin–orbit splittings at the band edges", "method": {"name": "r²SCAN with spin–orbit coupling", "program": "dft", "known_error": "In our tests on 11 semiconductors with no atom heavier than tellurium, r²SCAN's split-off energies were typically 5% under the measured ones (in Carrier and Wei, arXiv:cond-mat/0403409), while its gaps are usually too narrow, and its spin splittings have had only one test against measurement (Sakano et al., arXiv:1205.3005)."}, "notes": ["The bands, and so the gap, were made self-consistent with spin–orbit coupling, with no atom moved.", "The crystal has an inversion, which with time reversal keeps every level twofold, so no band's spins are split.", "The remaining notes are on the crystal's structure and ground state.", "r²SCAN+rVV10 puts Cu's and Ag's filled d levels too high, so such a compound's gap is typically 1 to 2 eV too narrow, and can close."], "values": {"r²SCAN_gap_without_the_coupling_eV": 3.53, "r²SCAN_gap_with_the_coupling_eV": 3.49, "valence_top_at": "Γ", "conduction_bottom_at": "Γ", "valence_spin_splitting_meV": 0, "valence_spin_splitting_coefficient_α_eV_Å": 0, "conduction_spin_splitting_meV": 0, "conduction_spin_splitting_coefficient_α_eV_Å": 0}, "structure": {"cell": {"a": 8.807, "b": 12.475, "c": 10.12, "beta": 107.86}, "sites": [["K", "4e", 0, 0.3718, 0.25], ["Ag", "4e", 0, 0.6707, 0.25], ["Y", "4a", 0, 0, 0], ["Br", "4e", 0, 0.0983, 0.25], ["Br", "8f", 0.1342, 0.1913, 0.6163], ["Br", "8f", 0.1892, 0.4296, 0.9728]], "relaxed_in": "r²SCAN+rVV10", "starting_structure": "a calculated one from the Alexandria database"}, "ground_state": {"method": "r²SCAN+rVV10", "program": "dft", "energy_above_hull_meV_per_atom": 53, "magnetic_order": "none"}, "notes_on_the_results": {"notes": ["Without the coupling, neither edge is a threefold level that lies clear of the other bands, so no split-off energy is given."]}, "run_times": {"this_property": ["r²SCAN single point (16 atoms, 18 k-points): 16 s on 4 vCPUs (Intel Xeon).", "r²SCAN single point (16 atoms, 84 k-points): 13 s on 16 vCPUs (Intel Xeon).", "r²SCAN single point with band energies (16 atoms, 18 k-points, bands at 55 k-points): 18 s on 16 vCPUs (Intel Xeon).", "r²SCAN single point with band energies (16 atoms, 18 k-points, bands at 5 k-points): 23 s on 4 vCPUs (Intel Xeon).", "r²SCAN+SOC single point with band energies (16 atoms, 18 k-points, with a search for the band edges over many further k-points): 25 s on 16 vCPUs (Intel Xeon).", "Together these used 18 vCPU-minutes."]}}